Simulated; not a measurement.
{"formula": "Cs2MnPdBr6", "space_group": "Fm-3m", "property": "relaxed structure and formation energy", "method": {"name": "r²SCAN+U+rVV10 (U = 1.7 eV on Mn)", "program": "dft", "known_error": "On oxides and halides with a U in our tests, it missed measured formation enthalpies by 0.03 eV per atom and volumes by 2% on average. Its competing phases and elements may have used any of our builds. Put on one zero, their energies agreed within 0.13 meV per atom in nine of ten, but about one magnetic run in fifty ended in another state."}, "notes": ["A learned potential took the relaxation's first steps, and DFT finished it. No distortion of lower symmetry was looked for, except any that an order of spins or orbitals brings, so the crystal may be unstable against one.", "The hull is built from a list of measured and predicted phases of these elements, in the same method. Most of those were relaxed by a learned potential and then loosely by DFT, which in a few left the potential's cell as it was.", "The energies of the metals with a U, and of O₂, F₂ and Cl₂, each have a shift that is fitted to measured formation enthalpies.", "Our list of phases has no other structure of this formula, so none was compared.", "r²SCAN+U+rVV10 can choose the wrong magnetic order, or give one to a crystal that really has none."], "caution": "Some of these results are doubtful; see the notes after them.", "structure": {"cell": {"a": 10.632}, "sites": [["Cs", "8c", 0.25, 0.25, 0.25], ["Mn", "4a", 0, 0, 0], ["Pd", "4b", 0.5, 0.5, 0.5], ["Br", "24e", 0.2492, 0, 0]], "relaxed_in": "r²SCAN+U+rVV10 (U = 1.7 eV on Mn)", "before_relaxation": {"source": "a calculated one from the Open Quantum Materials Database", "space_group": "Fm-3m", "cell": {"a": 10.709}, "sites": [["Cs", "8c", 0.25, 0.25, 0.25], ["Mn", "4a", 0, 0, 0], ["Pd", "4b", 0.5, 0.5, 0.5], ["Br", "24e", 0.2461, 0, 0]]}}, "values": {"formation_energy_eV_per_atom": -1.334, "energy_above_hull_meV_per_atom": 45, "band_gap_eV": 0.24, "gap_is_direct": false, "least_direct_gap_eV": 0.73, "density_g_per_cm3": 5.01, "volume_Å3_per_atom": 30.04, "magnetic_order": "ferrimagnetic", "kind_of_order_is_decided_in_this_method": true, "net_moment_μB_per_formula_unit": 3.0, "dimensions_of_bonding": 3, "is_polar": false, "nearest_neighbours_Å": {"Mn–Br": 2.65, "Pd–Br": 2.67, "Cs–Br": 3.76}, "neighbours": {"Cs": "12 Br at 3.76 Å [CsBr₁₂ cuboctahedron]", "Mn": "6 Br at 2.65 Å [MnBr₆ octahedron]", "Pd": "6 Br at 2.67 Å [PdBr₆ octahedron]", "Br": "1 Mn at 2.65 Å, 1 Pd at 2.67 Å (Mn–Br–Pd 180°) and 4 Cs at 3.76 Å"}, "lowest_mixture_of_other_formulas": [{"formula": "CsMnBr3", "space_group": "P6_3/mmc", "share_of_atoms": 0.5, "formation_energy_eV_per_atom": -1.643, "structure_is_from": "the Materials Project"}, {"formula": "CsPdBr3", "space_group": "Pm-3m", "share_of_atoms": 0.5, "formation_energy_eV_per_atom": -1.116, "structure_is_from": "the Materials Project"}], "energy_above_that_mixture_meV_per_atom": 45}, "notes_on_the_results": {"notes": ["Through its 6 Br, Mn shares corners with 6 Pd. Through its 6 Br, Pd shares corners with 6 Mn. That count leaves out Cs.", "The formation energy is relative to bcc Cs, Mn's fitted energy, fcc Pd (ferromagnetic in r²SCAN+rVV10, unlike the real metal; the moments lower that metal by about 10 meV per Pd atom) and solid Br₂.", "Occupations of the d shells' natural orbitals, out of 1 for each spin, with U = 1.7 eV on Mn: Mn, majority 1.00 × 3, 0.97 × 2 and minority 0.13 × 2, 0.03 × 3.", "The electrons with a U may settle in several states, and this is the lowest that a search found in this cell.", "The band gap runs from the top of the valence bands at L in the minority spin to the bottom of the conduction bands at X in the other. The least direct gap within one spin lies at X.", "The crystal has moments on Pd, which has no U, and in our tests on such compounds so narrow a gap in r²SCAN+U+rVV10 was typically a seventh of HSE06's."]}, "run_times": {"relaxation_and_ground_state": ["The learned potential PET-OMat, first guess at the structure, which DFT may not use (10 atoms): 5 s on 4 vCPUs (AMD EPYC).", "r²SCAN+U+rVV10 single point, 6 runs (10 atoms, spin-polarised): from 8 s (3×3×3 k-mesh) to 12 s (16 k-points, light settings) on 4 vCPUs (Intel Xeon), summing to 62 s.", "r²SCAN+U+rVV10 single point, 8 runs (spin-polarised): from 11 s to 26 s (both of those: 20 atoms, 32 k-points, light settings) on 16 vCPUs (Intel Xeon), summing to 2.0 min.", "r²SCAN+U+rVV10 search for the lowest filling of the orbitals, 2 runs (10 atoms, 2×2×2 k-mesh, spin-polarised, light settings): 18 to 26 s each on 4 vCPUs (Intel Xeon).", "r²SCAN+U+rVV10 single point, 2 runs (10 atoms, spin-polarised): 36 s (3×3×3 k-mesh) and 50 s (4×4×4 k-mesh, light settings) on 4 vCPUs (Intel Xeon).", "r²SCAN+U+rVV10 single point, 2 runs (40 atoms, 16 k-points, spin-polarised, light settings): 55 to 56 s each on 16 vCPUs (Intel Xeon).", "r²SCAN+U+rVV10 relaxation, 2 runs (spin-polarised, 4 steps): 9 s (10 atoms, 4×4×4 k-mesh) and 11 s (20 atoms, 36 k-points) on 16 vCPUs (AMD EPYC).", "r²SCAN+U+rVV10 single point with band energies, 2 runs (10 atoms, 5×5×5 k-mesh, spin-polarised): 6 s (bands at 20 k-points) and 12 s (bands at 35 k-points) on 16 vCPUs.", "Together these used 86 vCPU-minutes."]}}